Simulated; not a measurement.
{"formula": "Zr3V3C", "space_group": "Fd-3m", "property": "dilute substitutional solute", "of": {"solute": "Si"}, "method": {"name": "r²SCAN supercell, relaxed in a fixed cell and corrected for its strain", "program": "dft", "known_error": "In pure non-magnetic metals, plain r²SCAN missed 22 measured heats of solution by 0.13 eV on average and up to 0.5, 32 changes of volume by 0.6 Å³ and up to 3.8, with transition metals' the worst, and 18 bindings with a vacancy by 0.07 eV and up to 0.2, and all three heats at saturation were 0.3 to 0.7 eV too high; no compound was checked; no magnet was checked in this functional."}, "notes": ["One atom of Si took the place of one of V or C or Zr in an antiferromagnetic supercell of 56 atoms that repeats every 8.7 Å, and the atoms were relaxed in the fixed cell. Each of five unlike sites was calculated.", "An element's sites are numbered in the order in which the structure lists them.", "The remaining notes are on the crystal's structure and ground state.", "r²SCAN can give a metal moments that are too large, or that the real one lacks, and can choose the wrong order."], "caution": "Some of these results are doubtful; see the notes after them.", "structure": {"origin_choice": 2, "cell": {"a": 12.302}, "sites": [["Zr", "48f", 0.4359, 0.125, 0.125], ["V", "16c", 0, 0, 0], ["V", "32e", 0.2012, 0.2012, 0.2012], ["C", "16d", 0.5, 0.5, 0.5]], "relaxed_in": "r²SCAN", "starting_structure": "a calculated one from the Materials Project"}, "values": {"replaces": "V", "site": ["V", "32e", 0.2012, 0.2012, 0.2012], "heat_of_solution_from_its_element_eV": -2.26, "chemical_potential_of_the_replaced_atom_for_that_heat_from_its_element_eV": 0.0, "heat_of_solution_at_saturation_eV": 0.22, "change_of_volume_Å3_per_solute_atom": -1.8}, "ground_state": {"method": "r²SCAN", "program": "dft", "energy_above_hull_meV_per_atom": 87, "magnetic_order": "antiferromagnetic"}, "notes_on_the_results": {"notes": ["Its heat of solution on V2 is −2.26 eV, counted from Si (space group Fd-3m), so dissolving it gives off heat. By these energies the host lies above a mixture of other phases, and so can't grow in equilibrium. The conditions that those would set stand in for its growth, with a chemical potential, counted from the element at 0 K, of 0.00 eV for V. The heat would be −2.06 eV on V1, −0.58 eV on C, 1.74 eV on Zr and 1.80 eV on Zr. At saturation the heat on V2 is 0.22 eV, with chemical potentials, counted from the elements at 0 K, of −2.48 eV for Si and 0.00 eV for V, in equilibrium with elemental V, elemental Zr and solid Zr₂Si from the Materials Project. The higher the heat at saturation, the less dissolves. The host lies 87 meV per atom above its competing phases of other formulas, and is taken as level with them for the chemical potentials, which is a convention: setting them by the host and some of those phases could move a heat by many times that much.", "With the Si on V2, relaxing moves the nearest atoms: 6 V by between 0.05 Å inwards and 0.05 Å outwards; 3 Zr by 0.01 Å outwards. The Si ends 0.07 Å off the site, and as nearest neighbours has 6 V at 2.64 to 2.69 Å and 4 Zr at 2.98 to 3.14 Å. By the cell's stress and the host's bulk modulus, each atom of Si would shrink the crystal by 1.8 Å³, or 11% of a mean atom's volume. The Si itself has next to no moment. The cell has a net moment of 1.18 μB.", "On V1 the Si would change the volume by −1.8 Å³, and has 6 V at 2.64 Å and 2 Zr at 3.14 Å. On C it would change the volume by +19.2 Å³, and has 6 Zr at 2.55 Å. On Zr it would change the volume by −7.1 Å³, ends 0.70 Å off the site, and has 1 C at 2.05 Å. On Zr it would change the volume by −14.1 Å³, and has 2 C at 2.20 Å.", "No site between the atoms was calculated. Each cell was relaxed again after the Si had been pushed 0.3 Å off its place, so that no symmetry could hold it. That lowered the cell's energy by 0.13 eV for the lone Si on Zr, and the results above are for that form. A lower form may still have been missed. Zero-point motion and the entropy of vibrations are left out.", "The remaining notes are on the crystal's structure and ground state.", "In its magnetic order, a distortion strains the crystal by up to 0.7% and shifts atoms by up to 0.01 Å, which is averaged out in the structure that is given."]}, "run_times": {"this_property": ["Choice of a supercell: 2 s on 16 vCPUs (Intel Xeon).", "r²SCAN single point (28 atoms, 300 k-points, spin-polarised): 3.0 min on 16 vCPUs (AMD EPYC).", "r²SCAN single point, 11 runs (spin-polarised): from 76 s (28 atoms, 300 k-points) to 15 min (56 atoms, 150 k-points) on 16 vCPUs (AMD EPYC), summing to 85 min.", "r²SCAN relaxation in a fixed cell, 16 runs (56 atoms, 3×3×3 k-mesh, spin-polarised): from 1.8 min (4 steps) to 9.2 min (7 steps) on 16 vCPUs, summing to 74 min.", "Together these used 43 vCPU-hours.", "Its runs, timed or not, include those on the perfect crystal, but not any shared ones behind its elements' energies and its competing phases."]}}